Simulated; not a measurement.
{"formula": "PdAg3", "space_group": "I4/mmm", "property": "plasma frequency and Fermi velocity", "method": {"name": "r²SCAN", "program": "The DFT code and BoltzTraP2 26.3.1", "known_error": "In our tests on 28 metals, its plasma frequencies missed the measured ones by 13% in the median and were mostly too high, most of all in the magnets Fe and FeSn, at 1.7 and 2.6 times the measured."}, "notes": ["BoltzTraP2 interpolated the bands from 301 irreducible k-points. The sums over the Fermi surface are at 300 K, without spin–orbit coupling. The plasma frequency is Drude's, unscreened. All electrons are taken to have one mean free path λ, which isn't calculated. Correlations that make electrons heavier are left out."], "values": {"plasma_frequency_eV": 7.41, "rms_fermi_velocity_1e5_m_per_s": 11.7, "resistivity_times_mean_free_path_1e-16_ohm_m2": 10.7, "lowest_plasma_frequency_eV": 7.33, "highest_plasma_frequency_eV": 7.57, "resistivity_times_mean_free_path_along_best_axis_1e-16_ohm_m2": 10.1, "resistivity_times_mean_free_path_along_worst_axis_1e-16_ohm_m2": 11.0}, "structure": {"cell": {"a": 4.075, "c": 7.993}, "sites": [["Pd", "2a", 0, 0, 0], ["Ag", "2b", 0, 0, 0.5], ["Ag", "4d", 0, 0.5, 0.25]], "relaxed_in": "r²SCAN", "starting_structure": "a calculated one from the Materials Project"}, "ground_state": {"method": "r²SCAN", "program": "dft", "energy_above_hull_meV_per_atom": 0, "magnetic_order": "none"}, "notes_on_the_results": {"notes": ["The plasma frequency is 7.33 eV in the ab plane and 7.57 along c, with a root mean square of 7.41. On their own k-mesh, these sums have 0.26 states per eV and atom at the Fermi level.", "The resistivity times λ is 11.0 × 10⁻¹⁶ Ω m² in the ab plane and 10.1 along c, with a harmonic mean of 10.7."]}, "run_times": {"this_property": ["r²SCAN single point with band energies, 3 runs (4 atoms, 800 k-points): from 9 s (bands at 105 k-points) to 14 s (bands at 320 k-points) on 4 vCPUs (AMD EPYC), summing to 36 s.", "BoltzTraP2, band interpolation and Boltzmann transport, 2 runs (4 atoms, 3 bands): 7 s (105 irreducible k-points) and 7 s (301 irreducible k-points) on 4 vCPUs.", "Together these used 3.3 vCPU-minutes."]}}